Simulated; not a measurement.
{"formula": "TaOF3", "space_group": "Cmcm", "property": "Bader charges", "method": {"name": "r²SCAN+rVV10, with Bader's analysis of the density", "program": "our DFT code", "known_error": "In our tests on over 100 crystals, our DFT code's and VASP's mean charges of an element differed by 0.01 e in the median, and by about 0.3 e at most, in perchlorates, where our DFT code's match a calculation with all the electrons."}, "notes": ["Sites are numbered by element in the order of the structure's list, and are given only where an element's atoms differ by 0.05 e or more.", "A Bader charge is not an oxidation state: in a salt it's usually smaller, and in an alloy it also counts how the atoms share the space.", "Our own script averages the atoms' charges, and gives any maximum of the density on a bond between two like atoms of a non-metal or metalloid to those atoms.", "The values leave out spin–orbit coupling.", "The remaining notes are on the crystal's structure and ground state.", "In a wide-gap oxide of Ti, V, Nb, Ta, Mo or W, the gap in r²SCAN+rVV10 is typically 0 to 15% below the measured edge of absorption, by our tests."], "values": {"mean_charges_e": {"Ta": 3.21, "O": -1.13, "F": -0.69}, "charges_of_unlike_sites_e": {"F1": -0.75, "F2": -0.66}, "mean_basin_volumes_Å3": {"Ta": 8.9, "O": 14.0, "F": 13.6}}, "structure": {"cell": {"a": 8.191, "b": 5.57, "c": 5.6}, "sites": [["Ta", "4c", 0, 0.2239, 0.25], ["O", "4a", 0, 0, 0], ["F", "4b", 0, 0.5, 0], ["F", "8g", 0.2245, 0.2899, 0.25]], "relaxed_in": "r²SCAN+rVV10", "starting_structure": "a calculated one from the Open Quantum Materials Database"}, "ground_state": {"method": "r²SCAN+rVV10", "program": "our DFT code", "energy_above_hull_meV_per_atom": 0, "magnetic_order": "none"}, "run_times": {"this_property": ["Our DFT code, r²SCAN+rVV10 single point with Bader charges (10 atoms, 300 k-points): 13 s on 4 vCPUs (AMD EPYC)."]}}